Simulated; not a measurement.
{"formula": "Rb3Tm2Cu4Br13", "space_group": "Pn-3", "property": "surface energy and band edges", "of": {"face": "(1 1 0)", "terminations": ["half a plane of Br, with half a plane of Br at 0.32 Å and Br at 1.95 Å beneath it as cut", "half a plane of Br, with Cu at 0.16 Å, half a plane of Br at 0.32 Å and Br at 1.81 Å beneath it as cut"]}, "method": {"name": "r²SCAN+rVV10 on a slab", "program": "our DFT code"}, "notes": ["The cut isn't flat, but goes round some atoms.", "The cut breaks 10.7 Rb–Br (3.53 to 4.17 Å) and 3.6 Cu–Br (2.43 Å) bonds per nm², for the two new faces together.", "The slab's two sides differ, so its energy and stress are their means, and any pair of numbers is in the order of the terminations.", "The slab is bare and stoichiometric. A learned potential (PET-OMat) chose its cut.", "The remaining notes are on the crystal's structure and ground state.", "Tm is calculated as trivalent, with its 4f electrons held in the core, so their moment and levels are left out. Its PAW file is pslibrary's, regenerated with an added f projector that was set by agreement with VASP.", "r²SCAN+rVV10 puts Cu's and Ag's filled d levels too high, so such a compound's gap is typically 1 to 2 eV too narrow, and can close."], "caution": "Some of these results are doubtful; see the notes after them.", "structure": {"origin_choice": 2, "cell": {"a": 10.889}, "sites": [["Rb", "6d", 0.25, 0.75, 0.75], ["Tm", "4b", 0, 0, 0], ["Cu", "8e", 0.3781, 0.3781, 0.3781], ["Br", "2a", 0.25, 0.25, 0.25], ["Br", "24h", 0.0146, 0.2503, 0.9733]], "relaxed_in": "r²SCAN+rVV10", "starting_structure": "a measured one from the Crystallography Open Database", "slab": {"atoms": 132, "thickness_A": 23.1, "surface_cell": {"a": 10.89, "b": 15.4, "gamma": 90.0}}}, "values": {"mean_surface_energy_J_per_m2": null, "ionisation_energy_eV": null, "electron_affinity_eV": null}, "ground_state": {"method": "r²SCAN+rVV10", "program": "our DFT code", "energy_above_hull_meV_per_atom": 10, "magnetic_order_without_4f_moments": "none"}, "notes_on_the_results": {"notes": ["As cut, the slab has an electric field inside, from a polar cut or from charge that passes between its sides, and it wasn't relaxed. Another termination of this face needn't have one. Such a field tilts a slab's levels, and makes its energy depend on its thickness. So its figures are unreliable, and none is given as a value.", "The remaining notes are on the crystal's structure and ground state.", "r²SCAN binds monovalent Cu in halides too weakly against divalent Cu and the metal, by 0.3 to 0.5 eV for each Cu atom in our tests against measurement. So it makes the real CuCl, CuBr and CuI unstable, and halides with less Cu too stable. Tm's empty 4f level may really lie below the conduction band, and narrow the gap."], "on_the_method": {"known_error": "None applies, since it gives no value."}}, "run_times": {"this_property": ["The learned potential PET-OMat, first guess at the structure, which DFT may not use (44 atoms): 10 s on 4 vCPUs (AMD EPYC).", "The learned potential PET-OMat, screening and relaxations of candidate slabs, 6 runs: from 11 s (at most 128 atoms) to 10 min (at most 200 atoms, 6 faces) on 16 vCPUs, summing to 24 min.", "Our DFT code, r²SCAN+rVV10 relaxation in a fixed cell, 6 runs (cell with vacuum): from 71 s (88 atoms, 4 k-points, 7 steps) to 7.5 min (176 atoms, 2 k-points, 8 steps) on 16 vCPUs, summing to 21 min.", "Our DFT code, r²SCAN+rVV10 single point, 25 runs: from 18 s (44 atoms, 16 k-points) to 16 min (132 atoms, 20 k-points, cell with vacuum) on 16 vCPUs, summing to 83 min.", "Our DFT code, r²SCAN+rVV10 single point with band energies, 5 runs: from 8 s (44 atoms, 3×3×3 k-mesh, bands at 1 k-point) to 9.5 min (176 atoms, 2 k-points, bands at 10 k-points, cell with vacuum) on 16 vCPUs, summing to 15 min.", "Our DFT code, HSE06 single point with band energies (44 atoms, 4 k-points, bands at 1 k-point): 3.9 min on 32 vCPUs (Intel Xeon).", "Our DFT code, HSE06 single point (44 atoms, 4 k-points, cell with vacuum): 38 min on 16 vCPUs (AMD EPYC).", "Together these used 50 vCPU-hours.", "These runs were for 7 cuts of its faces together."]}}